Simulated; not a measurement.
{"formula": "CaCuSi", "space_group": "I4_1md", "property": "relaxed structure and formation energy", "method": {"name": "r²SCAN", "program": "dft", "known_error": "On alloys and other crystals with few anions or none in our tests, it missed measured formation enthalpies by 0.05 eV per atom and volumes by 1.5% on average. Its competing phases and elements may have used any of our builds. Put on one zero, their energies agreed within 0.13 meV per atom in nine of ten, but about one magnetic run in fifty ended in another state."}, "notes": ["A learned potential took the relaxation's first steps, and DFT finished it. No distortion of lower symmetry was looked for, except any that an order of spins or orbitals brings, so the crystal may be unstable against one.", "The hull is built from a list of measured and predicted phases of these elements, in the same method. Most of those were relaxed by a learned potential and then loosely by DFT, which in a few left the potential's cell as it was.", "In our tests the cohesive energies of 22 transition metals missed by 0.4 eV per atom on average, and a compound carries its elements' errors in proportion.", "The states at the Fermi level are averaged over about 0.1 eV.", "The formation energy is relative to fcc Ca, fcc Cu and diamond Si."], "structure": {"cell": {"a": 4.133, "c": 13.874}, "sites": [["Ca", "4a", 0, 0, 0], ["Cu", "4a", 0, 0, 0.414], ["Si", "4a", 0, 0, 0.5831]], "relaxed_in": "r²SCAN", "before_relaxation": {"source": "a calculated one from the Alexandria database", "space_group": "I4_1md", "cell": {"a": 4.146, "c": 14.01}, "sites": [["Ca", "4a", 0, 0, 0], ["Cu", "4a", 0, 0, 0.415], ["Si", "4a", 0, 0, 0.5833]]}}, "values": {"formation_energy_eV_per_atom": -0.425, "energy_above_hull_meV_per_atom": 11, "cohesive_energy_eV_per_atom": 3.97, "band_gap_eV": 0.0, "states_at_fermi_level_per_eV_per_atom": 0.34, "unenhanced_sommerfeld_coefficient_mJ_per_K2_per_mol_of_atoms": 0.81, "density_g_per_cm3": 3.69, "volume_Å3_per_atom": 19.75, "magnetic_order": "none", "dimensions_of_bonding": 3, "is_polar": true, "nearest_neighbours_Å": {"Cu–Si": 2.35, "Ca–Cu": 3.07}, "neighbours": {"Ca": "6 Cu (2 at 3.07 and 4 at 3.16 Å) and 6 Si (2 at 3.10 and 4 at 3.14 Å)", "Cu": "3 Si at 2.35 Å and 6 Ca (2 at 3.07 and 4 at 3.16 Å)", "Si": "3 Cu at 2.35 Å and 6 Ca (2 at 3.10 and 4 at 3.14 Å)"}, "lowest_mixture_of_other_formulas": [{"formula": "CaCu2Si", "space_group": "P6_3/mmc", "share_of_atoms": 0.583, "formation_energy_eV_per_atom": -0.344, "structure_is_from": "Alexandria"}, {"formula": "Ca2CuSi3", "space_group": "Fmmm", "share_of_atoms": 0.25, "formation_energy_eV_per_atom": -0.568, "structure_is_by_analogy": true}, {"formula": "Ca5Si3", "space_group": "I4/mcm", "share_of_atoms": 0.167, "formation_energy_eV_per_atom": -0.564, "structure_is_from": "the Materials Project"}], "energy_above_that_mixture_meV_per_atom": 11}, "notes_on_the_results": {"notes": ["Another structure of this formula, one built by analogy with a form of CaCuSn, in space group Imm2, lies 9 meV per atom below the crystal. That structure has a formation energy of −0.434 eV per atom and 18.2 Å³ per atom, and is listed with 18 atoms in its primitive cell. On its own mesh of k-points, that structure's gap is zero in r²SCAN.", "No lower state came from starting with parallel or opposed spins."]}, "run_times": {"relaxation_and_ground_state": ["The learned potential PET-MAD, first guess at the structure, which DFT may not use (6 atoms): 16 s on 4 vCPUs (AMD EPYC).", "r²SCAN single point, 7 runs (6 atoms): from 9 s (288 k-points, light settings) to 25 s (800 k-points) on 4 vCPUs (Intel Xeon), summing to 1.9 min.", "r²SCAN single point, 2 runs (spin-polarised, light settings): 19 s (12 atoms, 144 k-points) and 45 s (24 atoms, 72 k-points) on 16 vCPUs (Intel Xeon).", "r²SCAN relaxation (6 atoms, 400 k-points, 5 steps): 22 s on 4 vCPUs (Intel Xeon).", "r²SCAN single point with band energies (6 atoms, 400 k-points, bands at 172 k-points): 47 s on 4 vCPUs (Intel Xeon).", "Together these used 30 vCPU-minutes."]}}